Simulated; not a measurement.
{"formula": "C13H14CdCl2N2", "space_group": "P2/c", "property": "refractive index and optical absorption", "method": {"name": "r²SCAN+rVV10 by independent particles, moved to HSE06's gap, without excitons, local fields, phonons or spin–orbit coupling", "program": "dft", "known_error": "In our tests on 54 crystals with direct gaps over 1.2 eV, it missed the refractive index measured below the gap by 3% on average, while Abbe numbers were about a quarter too high, and absorption near the edge was often only half the measured."}, "notes": ["Local fields would lower the index and the absorption most for light polarised perpendicular to its layers. In our tests on four layered semiconductors, that index less the one within the layers was 0.2 to 0.6 too high, so a large birefringence may be half the real one, and a small one many times too small or of the wrong sign.", "The onsets share the error of HSE06's gap. In our tests on 150 semiconductors to which it gave 1 to 4 eV, HSE06 missed the measured gap by 0.3 eV on average, and was up to about 1 eV too narrow in ionic ones.", "Coordinates of k are in the reciprocal axes of the conventional cell.", "The remaining notes are on the crystal's structure and ground state.", "The gap in r²SCAN+rVV10 is typically 20 to 30% too narrow, by our tests."], "values": {"refractive_index_at_long_wavelengths": 1.83, "electronic_permittivity": 3.36, "refractive_index_at_589_nm": 1.88, "refractive_index_at_589_nm_by_polarisation": {"along b": 1.81, "at 30° from c": 1.89, "at 49° from a": 1.94}, "birefringence_at_long_wavelengths": 0.11, "birefringence_at_589_nm": 0.122, "abbe_number": 22, "onset_of_direct_absorption_at_1_per_μm_eV": 4.19, "onset_above_band_gap_eV": 0.36, "onset_of_direct_absorption_at_10_per_μm_eV": 4.3, "direct_absorption_at_589_nm_per_μm": 0, "efficiency_of_an_ideal_solar_cell_0.5_μm_thick_by_direct_absorption_percent": 0.0}, "structure": {"cell": {"a": 13.429, "b": 4.2, "c": 12.001, "beta": 109.1}, "sites": [["N", "4g", 0.1489, 0.2122, 0.203], ["H", "4g", 0.1197, 0.2946, 0.1184], ["H", "4g", 0.1728, 0.4044, 0.2571], ["H", "4g", 0.1901, 0.0957, 0.5308], ["H", "4g", 0.2928, 0.0291, 0.4051], ["H", "4g", 0.339, 0.4617, 0.5509], ["H", "4g", 0.4444, 0.3245, 0.9249], ["H", "4g", 0.4833, 0.2295, 0.173], ["Cd", "2e", 0, 0.0804, 0.25], ["C", "2f", 0.5, 0.3848, 0.25], ["C", "4g", 0.2336, 0.0034, 0.7159], ["C", "4g", 0.2464, 0.1458, 0.6169], ["C", "4g", 0.3038, 0.0756, 0.8273], ["C", "4g", 0.331, 0.3488, 0.6289], ["C", "4g", 0.3886, 0.2763, 0.8379], ["C", "4g", 0.4045, 0.4131, 0.739], ["Cl", "4g", 0.0746, 0.3736, 0.9]], "relaxed_in": "r²SCAN+rVV10", "starting_structure": "a measured one from the Crystallography Open Database"}, "ground_state": {"method": "r²SCAN+rVV10", "program": "dft", "energy_above_hull_meV_per_atom": 133, "magnetic_order": "none"}, "notes_on_the_results": {"notes": ["Every transition is moved up by 0.73 eV, which makes the least direct gap 4.19 eV, as in HSE06. The band gap in HSE06 is 3.83 eV, and without phonons nothing is absorbed between the two.", "The transition across r²SCAN+rVV10's least direct gap, at a point near k = (0.17, 0.5, −0.17), is weak: its Kane energy 2|p|²/m is 0.79 eV, as a mean over polarisations. That is summed over the 2 transitions within about 0.03 eV of the lowest. The first transition at that point whose mean Kane energy is 1 eV or more lies 1.04 eV higher.", "Some polarisation reaches 1 per μm at 4.19 eV, and at 4.49 eV all of them do, a spread of 0.30 eV. The first polarisation lies at 5° from a and the last nearly perpendicular to the ab plane, 90° apart.", "Up to 11 eV, the mean ε₂, smoothed, has a peak of 4.1 at 5.3 eV."]}, "run_times": {"this_property": ["HSE06 single point with band energies (64 atoms, 15 k-points, bands at 9 k-points): 54 s on 16 vCPUs (AMD EPYC).", "r²SCAN+rVV10 single point with independent-particle optics, 2 runs (64 atoms, 36 k-points): 31 s (1 k-point for the optics, 90 empty bands) and 9.7 min (155 empty bands) on 16 vCPUs (AMD EPYC).", "Together these used 3.0 vCPU-hours."]}}